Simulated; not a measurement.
{"reaction": "[Co(C₃H₂O₄)(H₂O)₄]⁺ + e⁻ ⇌ [Co(C₃H₂O₄)(H₂O)₄]", "what": "Reduction of Co(III) with 1 × malonate, at a net charge of +1, to Co(II), with no proton", "ligand": {"name": "malonate", "as_a_neutral_molecule": "C₃H₄O₄", "SMILES_without_its_movable_protons,_and_with_its_donors_numbered": "[O-:1]C(=[O:2])CC([O-:3])=[O:4]"}, "about": "An equilibrium in water at 25 °C and infinite dilution, of the sort that decides what wet etches, cleans and polishes dissolve and keep in solution. A complex here has one central atom, and is given in its lowest form found, with whatever number of bound waters that has. Ions and ligands are crossed to fill series, so many of these species would really precipitate, polymerise or react further, or form too slowly to be seen, and none of that is considered.", "series": ["Reduction of M(III) with 1 × malonate, at a net charge of +1, to M(II), with no proton", "Reduction of Co(III) with 1 × L, at a net charge of +1, to Co(II), with no proton", "Reduction of Co(III) with n × malonate, at a net charge of +3 − 2n, to Co(II), with no proton", "Reduction of Co(III) with 1 × malonate, at a net charge of q, to Co(II), with no proton"], "method": {"solvent": "There are two models of the water, both inside a continuum. The fuller one gives each solute 12 explicit outer waters, beyond any that are bound to its centre. The other has no outer waters. The continuum has no hydrogen bonds, and hydrates small or highly charged ions too weakly, so without outer waters a reaction that neutralises charge is often too favourable by many powers of ten.", "structures": "The learned potential OrbMol-v2, with a cheap continuum and corrections from DFT, searched the number of bound waters, the donors, the protons' places, the shape and the conformation. The lowest forms were then relaxed in B3LYP-D4 by PySCF, in C-PCM water with SMD's radii, with def2-SVP on H to F, def2-TZVP on heavier atoms (less the main groups' f functions), and diffuse functions on N, chalcogens and halogens. They were ranked by their free energy in ωB97M-V, the main method, less 8 kJ/mol for each bound water, which is our estimate of its gain from outer waters. The lowest was given outer waters, as were any close second and any likely form with one or two more bound waters, which may last only among outer ones. The lowest of those was then taken, by that method and the potential's vibrations, or by DFT's own where those were in doubt. It's used in every method. The model with no outer waters uses the form from which that cluster was begun, which needn't be its own lowest. Except under its clusters, a species is described below as it is with no outer waters.", "outer_waters": "The learned potential searched about 250 arrangements of the outer waters on that form, and B3LYP-D4 relaxed the whole of the likeliest cluster in which the solute keeps its protons and ligands. Its vibrations are from one-sided differences of DFT's forces, less the potential's estimate of their anharmonic error. A solute X has the chemical potential of X(H₂O)₁₂, less that of (H₂O)₁₂ at a twelfth of the liquid's concentration. One minimum so stands for the liquid's many arrangements. Bound waters may come off as it relaxes, which leaves more than 12 outer ones, and those further ones are subtracted at water's own chemical potential. The solute's conformation isn't searched again among the waters, so it may keep an inner hydrogen bond that they would really open. A free ligand, or an ion with only water's ligands, usually has the mean of two or three independent searches. Any CCSD(T) value with outer waters is ωB97M-V's, plus what CCSD(T) changes in the reaction without them, in which each proton is for this counted as H₃O⁺ less H₂O. There is none if a species has another form among the waters.", "free_energies": "All methods share the terms for nuclear motion: a rigid rotor with B3LYP-D4's unscaled harmonic vibrations, from differences of its forces, with Grimme's free-rotor entropy for modes under about 100 cm⁻¹. Small imaginary wavenumbers, which waters' nearly free turns often give, count as real. The terms include the spin's multiplicity and the symmetry number, which for a complex and its clusters is that of its donors on the nearest ideal polyhedron, halved if it's chiral and its ligand isn't. A linear complex has the whole molecule's, if that is larger. Other forms, conformers and orbital degeneracy aren't counted. Solutes are at 1 mol/L, and water is the pure liquid.", "stand_ins": "So it searched again, with a closed-shell element standing in for the centre, for the forms of [Co(C₃H₂O₄)(H₂O)₄]⁺. DFT relaxed both results with the real element, and the second was taken if it was clearly lower or a new form.", "energies": "Final energies are single points by PySCF, in the def2-TZVPD basis with density fitting, in SMD's continuum of water at 25 °C, with SMD18's radii for Br and I and at least 2 Å for each metal. Elements past Kr have def2's scalar-relativistic core potentials, and there is no other relativity, no spin–orbit coupling and no counterpoise correction. The second continuum is C-PCM, with 1.2 times the van der Waals radii (1.32 Å for H, and at least 2.4 Å for metals) and no surface tensions. The values in a vacuum are on the same structures. There most ions with two or more negative charges don't bind their last electrons, which only the basis holds in. Open shells are unrestricted. Several fillings of the centre's open shell were tried where its levels lie close. ", "water": "With outer waters, a water molecule's chemical potential is the step from (H₂O)₁₂ to (H₂O)₁₃, by the means of about 16 searches of each. Without them, it's that of one molecule in the continuum, at 55.34 mol/L.", "protons": "With outer waters, the proton's chemical potential is calculated, as the step from (H₂O)₁₂ to H⁺(H₂O)₁₂. Without them it isn't calculated: its hydration free energy is −1112.5 kJ/mol, which Tissandier and colleagues derived from measurements (as given by Kelly, Cramer and Truhlar, J. Phys. Chem. B 111, 408).", "electrons": "The electron is at the standard hydrogen electrode, with H₂ gas at 1 bar calculated in the same method.", "properties": "Charges, spins and Wiberg's bond orders are of ωB97M-V's orbitals in SMD, in intrinsic atomic orbitals that are built on the free atoms' Hartree–Fock orbitals. The frontier levels are that calculation's too, where the lowest empty one is often a diffuse state, and the dipole is about the centre of mass.", "tests": "Of 464 species that were searched again with twice the starts, 13 came out over 14 kJ/mol lower with outer waters, which is 2.5 powers of ten in a constant, and 13 as much higher. The largest fall was 25 kJ/mol. Of 925 searches of outer waters on ions that had several, 1 ended over 25 kJ/mol above their middle one, or the lower of two. Such a stray is left out, but wouldn't be noticed in a complex with a ligand, which nearly always has only one. In 189 reactions with no outer waters, ωB97M-V/def2-QZVPPD was 2.9 kJ/mol from the main method on average (4.2% of their free energies' mean size). In 189 reactions with no outer waters, ωB97M-V by Psi4 was 0.9 kJ/mol from the main method on average (1.3% of their free energies' mean size).", "runs": "The runs below include those on rival forms, whose warnings needn't apply to the forms that are used."}, "doubts": ["Some of these results are doubtful; see the notes after them."], "results": [{"model": "with 12 outer waters", "equation": "[Co(C₃H₂O₄)(H₂O)₄]⁺ + e⁻ ⇌ [Co(C₃H₂O₄)(H₂O)₄]", "known_error": "Against 76 potentials that were measured, or follow from measured constants, ωB97M-V's values with 12 outer waters were 0.20 V off on average (34% of their mean size), with a mean error of +0.12. The other methods' average misses were: PBE0-D3(BJ) 0.19, r²SCAN-D4 0.31, CCSD(T) 0.08 (on 12). Between like-charged cases that differ only in the ion or the ligand, the 104 changes were off by 35% of their measured mean size, and 96% of the 83 of 0.2 V or more had the right sign. Within one oxidation state, the 46 changes were off by 14% of their measured mean size, and 100% of the 35 of 0.2 V or more had the right sign. The check of ωB97M-V, whose marks were 0.3 V, 50% and 85%, was passed. For the 4 with this case's charges, the mean error was +0.19. For the 7 with this ion, the mean error was +0.07, with a standard deviation of 0.13. Too few have this ligand to give an error for those.", "scatter": "Independent searches of one solute's outer waters scatter by about 6 kJ/mol, which here is a standard deviation of about 0.08 in the value.", "standard potential against the hydrogen electrode, in V": {"ωB97M-V": 1.31, "PBE0-D3(BJ)": 1.53, "r²SCAN-D4": 0.55}, "agreement": "The 3 methods agree in sign, and span 0.98, or 75% of ωB97M-V's value. They share the structures and the model of the water, whose errors aren't in that spread."}, {"model": "with no outer waters", "equation": "[Co(C₃H₂O₄)(H₂O)₄]⁺ + e⁻ ⇌ [Co(C₃H₂O₄)(H₂O)₄]", "known_error": "Against 76 potentials that were measured, or follow from measured constants, ωB97M-V's values with no outer waters were 0.47 V off on average (83% of their mean size), with a mean error of +0.43. The other methods' average misses were: PBE0-D3(BJ) 0.36, r²SCAN-D4 0.27, LC-ωPBE-D3(BJ) 0.44, CCSD(T) 0.29 (on 12). Between like-charged cases that differ only in the ion or the ligand, the 104 changes were off by 29% of their measured mean size, and 99% of the 83 of 0.2 V or more had the right sign. Within one oxidation state, the 46 changes were off by 18% of their measured mean size, and 100% of the 35 of 0.2 V or more had the right sign. The check of ωB97M-V, whose marks were 0.3 V, 50% and 85%, was missed. For the 4 with this case's charges, the mean error was +0.48. For the 7 with this ion, the mean error was +0.54, with a standard deviation of 0.31. Too few have this ligand to give an error for those.", "standard potential against the hydrogen electrode, in V": {"ωB97M-V": 1.86, "PBE0-D3(BJ)": 1.83, "r²SCAN-D4": 0.91, "LC-ωPBE-D3(BJ)": 1.68}, "agreement": "The 4 methods agree in sign, and span 0.95, or 51% of ωB97M-V's value. They share the structures and the model of the water, whose errors aren't in that spread.", "in_another_continuum": {"ωB97M-V in C-PCM": 1.98}}], "free_energy's_parts_kJ_per_mol, with H₂ as the reductant": {"ωB97M-V energy in a vacuum": 836.4, "ωB97M-V SMD solvation": 145.8, "the protons' cited hydration": -1112.5, "B3LYP-D4 nuclear motion, with spin and symmetry": -48.8, "total with no outer waters": -179.1, "ωB97M-V change to the model with outer waters": 52.3, "total with 12 outer waters": -126.8}, "species": [{"species": "[Co(C₃H₂O₄)(H₂O)₄]⁺", "spin": "singlet", "spins_tried": ["singlet", "quintet"], "coordination_number": 6, "shape": "octahedral", "opposite_each_other": ["H₂O and H₂O", "H₂O and carboxyl O of C₃H₂O₄", "H₂O and carboxyl O of C₃H₂O₄"], "bonds_to_the_centre": [{"donor": "carboxyl O of C₃H₂O₄", "B3LYP-D4_lengths_Å": [1.854, 1.856], "ωB97M-V_bond_orders": [0.47, 0.47]}, {"donor": "H₂O", "B3LYP-D4_lengths_Å": [1.927, 1.93, 1.957, 1.957], "ωB97M-V_bond_orders": [0.34, 0.34, 0.28, 0.28]}], "ωB97M-V_charges_e": {"Co": 1.49, "C₃H₂O₄": -1.3, "H₂O, on average": 0.2}, "most_positive_proton": {"on": "O", "ωB97M-V_charge_e": 0.452, "B3LYP-D4_bond_length_Å": 0.974}, "ωB97M-V_levels_eV": {"highest filled": -10.302, "lowest empty": -0.77}, "ωB97M-V_dipole_D": 20.16, "ωB97M-V_SMD_solvation_energy_kJ_per_mol": -477.4, "B3LYP-D4_zero_point_energy_kJ_per_mol": 418.6, "symmetry_number": 2, "searched": {"relaxations by the learned potential": 660, "constitutions ranked by DFT": 61, "forms that DFT began to relax": 22}, "other_forms": [{"form": "[Co(C₃H₃O₄)(OH)(H₂O)₄]⁺", "spin": "quintet", "shape": "octahedral", "donors": {"carboxyl O of C₃H₃O₄": 1, "H₂O": 4, "OH": 1}, "the_ligands'_movable_protons_are_on": {"carboxyl O": 1}, "free_energy_above_it_with_no_outer_waters_kJ_per_mol": {"ωB97M-V": 50.2, "PBE0-D3(BJ)": 14.2, "r²SCAN-D4": 45.8, "LC-ωPBE-D3(BJ)": 50.9}}], "B3LYP-D4_harmonic_wavenumbers_cm⁻¹": "95i 40 66 82 103 131 145 171 196 206 215 225 229 249 290 305 348 364 423 429 442 470 485 490 559 612 632 640 658 677 753 772 778 787 820 820 956 964 989 1178 1306 1324 1377 1397 1584 1587 1590 1590 1656 1681 3054 3163 3692 3699 3703 3706 3763 3772 3774 3775", "B3LYP-D4_atoms_Å": "Co 0.000 0.000 0.000; O -1.673 0.290 0.750; C -1.970 0.186 2.014; O -3.114 0.415 2.406; C -0.895 -0.259 2.988; C 0.510 0.268 2.763; O 0.966 0.346 1.544; O 1.224 0.577 3.716; H -0.834 -1.359 2.907; H -1.212 -0.024 4.010; O 1.705 -0.199 -0.940; O -0.915 -0.393 -1.685; O -0.081 -1.881 0.410; O 0.048 1.877 -0.448; H 2.453 -0.165 -0.315; H 1.794 -1.046 -1.413; H -0.586 0.132 -2.437; H -1.866 -0.190 -1.615; H -0.288 -2.414 -0.379; H 0.757 -2.230 0.764; H -0.754 2.315 -0.109; H 0.797 2.330 -0.019", "its_clusters_with_outer_waters": [{"hydrogen_bonds_given_to_the_outer_waters": 8, "hydrogen_bonds_taken_from_them": 4, "ωB97M-V_charge_on_them_e": 0.5, "B3LYP-D4_bonds_to_the_centre_Å": {"carboxyl O of C₃H₂O₄": [1.865, 1.868], "H₂O": [1.927, 1.93, 1.937, 1.954]}, "ωB97M-V_chemical_potential_less_that_with_no_outer_waters_kJ_per_mol": -68.5}], "the_first_cluster's_B3LYP-D4_atoms_Å": "Co 0.000 0.000 0.000; O -1.734 0.360 0.595; C -2.126 0.430 1.819; O -3.307 0.716 2.086; C -1.152 0.133 2.942; C 0.269 0.624 2.750; O 0.816 0.545 1.587; O 0.910 1.068 3.717; H -1.094 -0.967 3.024; H -1.552 0.515 3.888; O 1.741 -0.436 -0.727; O -0.775 -0.545 -1.709; O -0.112 -1.790 0.705; O 0.142 1.814 -0.642; H 2.537 -0.197 -0.174; H 1.869 -0.187 -1.672; H -0.133 -0.374 -2.447; H -1.623 -0.046 -1.936; H -0.307 -2.462 -0.005; H 0.764 -2.037 1.130; H -0.686 2.359 -0.464; H 0.896 2.307 -0.169; O -4.214 1.875 -0.220; H -5.124 2.203 -0.174; H -4.033 1.408 0.636; O 3.502 3.393 -1.976; H 4.132 2.677 -2.151; H 2.699 3.158 -2.497; O 1.302 -0.019 -3.352; H 1.617 -0.484 -4.141; H 1.282 0.945 -3.560; O 3.281 1.961 2.559; H 3.909 2.407 3.174; H 2.499 1.676 3.089; O 5.038 3.248 4.260; H 5.854 2.749 4.427; H 5.343 4.095 3.896; O -1.923 3.408 -0.227; H -2.800 2.955 -0.266; H -1.958 4.098 -0.906; O 2.191 -2.279 1.934; H 2.618 -3.124 1.729; H 2.822 -1.586 1.629; O 1.091 2.653 -3.143; H 0.516 3.263 -3.630; H 0.613 2.427 -2.313; O 3.745 -0.158 0.973; H 3.685 0.631 1.576; H 4.675 -0.244 0.715; O 2.079 3.206 0.395; H 2.565 2.795 1.148; H 2.714 3.265 -0.356; O -0.882 -3.329 -1.346; H -0.188 -3.813 -1.821; H -0.961 -2.472 -1.813; O -3.015 0.654 -2.381; H -2.857 1.367 -3.019; H -3.486 1.083 -1.626"}, {"species": "[Co(C₃H₂O₄)(H₂O)₄]", "spin": "quartet", "spins_tried": ["quartet"], "ωB97M-V_⟨S²⟩": 3.755, "coordination_number": 6, "shape": "octahedral", "opposite_each_other": ["H₂O and H₂O", "H₂O and carboxyl O of C₃H₂O₄", "H₂O and carboxyl O of C₃H₂O₄"], "bonds_to_the_centre": [{"donor": "carboxyl O of C₃H₂O₄", "B3LYP-D4_lengths_Å": [2.044, 2.046], "ωB97M-V_bond_orders": [0.21, 0.2]}, {"donor": "H₂O", "B3LYP-D4_lengths_Å": [2.146, 2.149, 2.159, 2.174], "ωB97M-V_bond_orders": [0.14, 0.14, 0.14, 0.14]}], "ωB97M-V_charges_e": {"Co": 1.42, "C₃H₂O₄": -1.74, "H₂O, on average": 0.08}, "ωB97M-V_spin_on_the_centre": 2.79, "most_positive_proton": {"on": "O", "ωB97M-V_charge_e": 0.432, "B3LYP-D4_bond_length_Å": 0.971}, "ωB97M-V_levels_eV": {"highest filled": -9.515, "lowest empty": 0.528}, "ωB97M-V_dipole_D": 25.0, "ωB97M-V_SMD_solvation_energy_kJ_per_mol": -331.6, "B3LYP-D4_zero_point_energy_kJ_per_mol": 399.6, "symmetry_number": 2, "searched": {"relaxations by the learned potential": 880, "constitutions ranked by DFT": 110, "forms that DFT began to relax": 21}, "other_forms": [{"form": "[Co(C₃H₂O₄)(H₂O)₅]", "spin": "quartet", "shape": "octahedral", "donors": {"carboxyl O of C₃H₂O₄": 1, "H₂O": 5}, "free_energy_above_it_with_no_outer_waters_kJ_per_mol": {"ωB97M-V": 20.3, "PBE0-D3(BJ)": 20.6, "r²SCAN-D4": 16.9, "LC-ωPBE-D3(BJ)": 25.8}}, {"form": "[Co(C₃H₂O₄)(H₂O)₃]", "spin": "quartet", "shape": "trigonal bipyramidal", "donors": {"carboxyl O of C₃H₂O₄": 2, "H₂O": 3}, "free_energy_above_it_with_no_outer_waters_kJ_per_mol": {"ωB97M-V": 9.9, "PBE0-D3(BJ)": 5.1, "r²SCAN-D4": 9.9, "LC-ωPBE-D3(BJ)": 4.0}}], "B3LYP-D4_harmonic_wavenumbers_cm⁻¹": "31 55 58 73 92 102 112 121 124 132 138 145 164 172 209 218 235 264 290 303 317 320 372 399 406 414 424 462 524 543 556 581 601 656 716 822 949 968 976 1159 1288 1354 1421 1439 1580 1582 1585 1586 1603 1607 3063 3156 3754 3755 3756 3756 3830 3830 3830 3832", "B3LYP-D4_atoms_Å": "Co 0.000 0.000 0.000; O 1.898 0.627 0.437; C 2.465 0.607 1.584; O 3.686 0.809 1.746; C 1.591 0.364 2.818; C 0.692 -0.874 2.777; O -0.044 -1.061 1.746; O 0.688 -1.638 3.763; H 0.920 1.236 2.909; H 2.221 0.329 3.713; O 0.105 0.949 -1.925; O -0.848 1.808 0.820; O -2.003 -0.617 -0.460; O 0.680 -1.828 -0.960; H 0.910 -1.725 -1.898; H -1.317 2.366 0.178; H -0.660 0.809 -2.506; H -2.429 -0.176 -1.212; H 1.470 -2.212 -0.546; H -2.099 -1.568 -0.632; H 0.240 1.910 -1.905; H -0.201 2.394 1.244", "forms_compared_with_outer_waters": {"about": "Each is from its own search, and as DFT left it. Their free energies are by ωB97M-V and the learned potential's vibrations, and are unsure by about 10 kJ/mol. ", "forms": [{"form": "[Co(C₃H₂O₄)(H₂O)₄]", "spin": "quartet", "shape": "octahedral", "donors": {"carboxyl O of C₃H₂O₄": 2, "H₂O": 4}, "free_energy_kJ_per_mol": 0}, {"form": "[Co(C₃H₂O₄)(H₂O)₅]", "spin": "quartet", "shape": "octahedral", "donors": {"carboxyl O of C₃H₂O₄": 1, "H₂O": 5}, "free_energy_kJ_per_mol": 6}]}, "its_clusters_with_outer_waters": [{"hydrogen_bonds_given_to_the_outer_waters": 8, "hydrogen_bonds_taken_from_them": 7, "ωB97M-V_charge_on_them_e": 0.05, "B3LYP-D4_bonds_to_the_centre_Å": {"carboxyl O of C₃H₂O₄": [2.078, 2.104], "H₂O": [2.118, 2.155, 2.175, 2.196]}, "ωB97M-V_chemical_potential_less_that_with_no_outer_waters_kJ_per_mol": -23.2}], "the_first_cluster's_B3LYP-D4_atoms_Å": "Co 0.000 0.000 0.000; O 2.038 0.338 0.230; C 2.707 0.269 1.316; O 3.936 0.479 1.381; C 1.964 -0.048 2.611; C 1.014 -1.237 2.575; O 0.081 -1.253 1.688; O 1.150 -2.135 3.428; H 1.350 0.839 2.839; H 2.687 -0.186 3.420; O 0.057 1.228 -1.819; O -0.490 1.675 1.200; O -2.100 -0.293 -0.385; O 0.316 -1.683 -1.341; H 1.202 -1.755 -1.788; H -1.297 1.529 1.757; H -0.467 0.766 -2.509; H -2.211 -0.334 -1.355; H 0.138 -2.538 -0.895; H -2.506 -1.137 -0.063; H 0.990 1.257 -2.152; H -0.674 2.465 0.639; O 2.682 -1.707 -2.647; H 2.570 -1.976 -3.571; H 2.800 -0.725 -2.671; O 4.750 2.797 -2.498; H 5.187 2.423 -1.689; H 5.363 2.611 -3.225; O -2.667 1.187 2.767; H -2.698 0.199 2.816; H -3.482 1.441 2.309; O -1.498 -0.631 -3.126; H -1.704 -0.972 -4.008; H -0.869 -1.263 -2.712; O 2.700 0.985 -2.277; H 3.406 1.655 -2.440; H 2.688 0.821 -1.300; O 5.760 1.633 -0.262; H 5.042 1.215 0.281; H 6.228 2.221 0.349; O -0.586 -3.609 0.420; H -0.507 -4.441 0.946; H -0.336 -2.884 1.038; O -0.515 -5.728 2.176; H -0.739 -5.091 2.904; H -1.288 -6.308 2.101; O -0.955 -3.773 4.033; H -1.692 -3.201 3.740; H -0.163 -3.220 3.814; O -3.125 -2.697 0.395; H -2.264 -3.188 0.322; H -3.752 -3.137 -0.197; O -2.443 -1.559 2.843; H -2.952 -1.966 2.114; H -1.542 -1.474 2.456; O -0.776 3.610 -0.733; H -0.531 2.843 -1.302; H -1.690 3.823 -0.975"}], "notes_on_the_results": {"doubts": ["[Co(C₃H₂O₄)(H₂O)₄]⁺: In a cluster with outer waters: It has an imaginary wavenumber of 112i cm⁻¹, which was counted as real, so it may not be a minimum."]}, "run_times": ["a search by a learned potential (OrbMol-v2, with a cheap continuum), with single points and forces by B3LYP-D4 in C-PCM water in PySCF, 4 runs (25 atoms): 629 to 1,456 s each on 16 vCPUs (AMD EPYC, Intel Xeon).", "relaxation of the likeliest forms by B3LYP-D4 in C-PCM water, in PySCF, 4 runs (16 to 25 atoms): 181 to 1,548 s each on 8 vCPUs (AMD EPYC, Intel Xeon).", "a search by a learned potential (OrbMol-v2, with a cheap continuum and a closed-shell stand-in for the centre), with single points and forces by B3LYP-D4 in C-PCM water in PySCF (25 atoms): 1,172 s on 16 vCPUs (AMD EPYC).", "relaxation of the likeliest forms by B3LYP-D4 in C-PCM water, in PySCF, 4 runs (25 atoms): 1,834 to 2,762 s each on 16 vCPUs (AMD EPYC, Intel Xeon).", "a search by a learned potential (OrbMol-v2, with a cheap continuum), with single points by B3LYP-D4 in C-PCM water in PySCF (3 atoms): 18 s on 8 vCPUs (AMD EPYC).", "relaxation of the likeliest forms by B3LYP-D4 in C-PCM water, in PySCF (3 atoms): 17 s on 4 vCPUs (AMD EPYC).", "vibrations by B3LYP-D4 in C-PCM water, in PySCF, 2 runs (2 to 3 atoms): 5 to 7 s each on 4 vCPUs (AMD EPYC).", "def2-TZVPD single points in PySCF, in four functionals in SMD water, and in ωB97M-V also in C-PCM and a vacuum, 10 runs (2 to 22 atoms): 5 to 1,644 s each on 4 vCPUs (AMD EPYC, Intel Xeon).", "def2-TZVPD single points in PySCF, in four functionals in SMD water, and in ωB97M-V also in C-PCM and a vacuum, 5 runs (25 atoms): 757 to 1,253 s each on 8 vCPUs (AMD EPYC, Intel Xeon).", "vibrations by B3LYP-D4 in C-PCM water, in PySCF, 5 runs (19 to 25 atoms): 611 to 1,682 s each on 16 vCPUs (AMD EPYC, Intel Xeon).", "a search of outer waters by a learned potential (OrbMol-v2, with a cheap continuum), 3 runs (58 to 61 atoms): 671 to 831 s each on 32 vCPUs (Intel Xeon).", "relaxation with outer waters by B3LYP-D4 in C-PCM water, in PySCF (58 atoms): 1,301 s on 16 vCPUs (Intel Xeon).", "vibrations with outer waters by B3LYP-D4 in C-PCM water, in PySCF, 7 runs (58 atoms): 1,976 to 4,029 s each on 32 vCPUs (AMD EPYC, Intel Xeon).", "def2-TZVPD single points in PySCF, in three functionals in SMD water, 3 runs (58 to 61 atoms): 847 to 1,693 s each on 32 vCPUs (AMD EPYC, Intel Xeon).", "a search by a learned potential (OrbMol-v2, with a cheap continuum), with single points by B3LYP-D4 in C-PCM water in PySCF, 2 runs (25 atoms): 732 to 2,101 s each on 16 vCPUs (AMD EPYC, Intel Xeon).", "relaxation with outer waters by B3LYP-D4 in C-PCM water, in PySCF, 2 runs (58 to 61 atoms): 2,419 to 4,079 s each on 32 vCPUs (AMD EPYC, Intel Xeon).", "relaxation by B3LYP-D4 in C-PCM water, in PySCF (2 atoms): 17 s on 4 vCPUs (AMD EPYC)."]}